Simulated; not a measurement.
{"formula": "Ac2H2SeS", "space_group": "P-3m1", "property": "effective masses", "method": {"name": "r²SCAN without spin–orbit coupling or phonons, as the bare bands' conductivity masses, averaged over each edge's carriers at 300 K", "program": "The DFT code and BoltzTraP2 26.3.1", "known_error": "In our tests against HSE06 with spin–orbit coupling, r²SCAN's mean masses were 8% off for the electrons of 12 semiconductors and 13% off for the holes of nine, which were mostly too light."}, "notes": ["A carrier's mass is the harmonic mean over directions.", "The distance to the next band is the least at one k-point, among the states within 0.1 eV of the edge.", "Spin–orbit coupling on its heavy atoms can change the masses markedly.", "The remaining notes are on the crystal's structure and ground state.", "The gap in r²SCAN is typically 20 to 30% too narrow, by our tests."], "caution": "Some of these results are doubtful; see the notes after them.", "structure": {"cell": {"a": 4.267, "c": 8.074}, "sites": [["Ac", "2d", "1/3", "2/3", 0.2589], ["H", "2d", "1/3", "2/3", 0.7398], ["Se", "1a", 0, 0, 0], ["S", "1b", 0, 0, 0.5]], "relaxed_in": "r²SCAN", "starting_structure": "a calculated one from the Alexandria database"}, "values": {"electron_mass_mₑ": 0.4, "electron_masses_by_direction_mₑ": {"in the ab plane": 0.38, "along c": 0.43}, "electron_density_of_states_mass_mₑ": 0.39, "effective_density_of_conduction_states_at_300_K_per_cm3": 6.1e+18, "conduction_bottom_at": "Γ", "distance_to_the_next_conduction_band_eV": 0.73, "hole_mass_mₑ": 1.6, "hole_masses_by_direction_mₑ": {"in the ab plane": 1.7, "along c": 1.4}, "hole_density_of_states_mass_mₑ": 2.7, "effective_density_of_valence_states_at_300_K_per_cm3": 1.1e+20, "valence_top_at": "A", "distance_to_the_next_valence_band_eV": 0.09}, "ground_state": {"method": "r²SCAN", "program": "dft", "energy_above_hull_meV_per_atom": 1, "magnetic_order": "none"}, "notes_on_the_results": {"notes": ["With spin–orbit coupling the valence top is at M, so the holes' masses may differ from these."]}, "run_times": {"this_property": ["r²SCAN single point with band energies, 4 runs (6 atoms, 81 k-points): from 5 s (bands at 54 k-points) to 20 s (bands at 293 k-points) on 4 vCPUs, summing to 48 s.", "r²SCAN single point with band energies, 2 runs (6 atoms, 81 k-points, bands at 320 k-points): 8 to 12 s each on 16 vCPUs (Intel Xeon).", "BoltzTraP2, band interpolation and Boltzmann transport (6 atoms, 3 bands, 578 irreducible k-points): 29 s on 4 vCPUs (AMD EPYC).", "Together these used 10 vCPU-minutes."]}}